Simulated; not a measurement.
{"formula": "LaCu2As2", "space_group": "P4/nmm", "property": "optical response and colour of a metal", "method": {"name": "r²SCAN", "program": "dft", "known_error": "In our tests on 21 metals, its reflectance near 633 nm missed the measured one by 4 percentage points in the median, but by 19 to 28 in copper, TiN and AuAl₂, and in an earlier test by 38 in VN."}, "notes": ["The spectrum is that of independent particles, without local fields or spin–orbit coupling. The free electrons' damping isn't calculated, but taken as 0.1 eV. The transitions between bands are smeared by 0.1 eV, and their lifetimes, which would smooth peaks and dips, are left out.", "A reflectance is a flat surface's at normal incidence, and the colour is that of its mirror reflection in daylight. They and ε are means over polarisations. The film is free-standing and has that mean ε, and the sunlight is AM1.5G. The sphere is far smaller than the wavelength, and a value for a range is a mean over photon energy.", "r²SCAN puts the filled d bands of Cu too high, so any transitions from them begin too low, in a true metal by some tenths of an eV. r²SCAN misplaces the f levels of La, so the transitions from or to them are unreliable.", "The lowest plasmon is taken as the first energy at which ε₁ rises through zero with an ε₂ under 2, or under 5 if that zero is sharp. The strongest peak of energy loss can lie far higher. Over 8 eV ε₁ often grazes zero, so the plasmon can be many eV wide, and another zero could have counted. Its energy hasn't been tested against measurement."], "caution": "The crystal's structure or ground state is in some doubt; see the notes after the results.", "structure": {"origin_choice": 2, "cell": {"a": 4.382, "c": 9.612}, "sites": [["La", "2c", 0.25, 0.25, 0.2523], ["Cu", "2a", 0.75, 0.25, 0], ["Cu", "2c", 0.25, 0.25, 0.6191], ["As", "2b", 0.75, 0.25, 0.5], ["As", "2c", 0.25, 0.25, 0.8679]], "relaxed_in": "r²SCAN", "starting_structure": "a calculated one from the Alexandria database"}, "values": {"unscreened_plasma_energy_of_free_electrons_eV": 4.23, "least_unscreened_plasma_energy_over_polarisations_eV": 1.2, "polarisation_of_plasmon_and_onset": "across c", "lowest_plasmon_eV": 15.31, "interband_onset_eV": null, "reflectance_percent": {"450 nm": 54, "550 nm": 51, "633 nm": 50, "650 nm": 50}, "permittivity_at_633_nm": {"ε1": 9.3, "ε2": 22}, "interband_ε2": {"0.5 eV": 22, "0.75 eV": 14, "1 eV": 13, "1.25 eV": 14, "1.5 eV": 14, "2 eV": 22, "3 eV": 15, "5 eV": 7.5}, "colour_CIELAB": {"L*": 77, "a*": 0, "b*": -2, "C*": 2}, "sunlight_absorbed_by_an_opaque_piece_percent": 47, "daylight_through_a_10_nm_film_percent": 21, "width_of_hyperbolic_range_eV": 0.54, "absorption_of_a_small_sphere_in_water_um2_per_um3": {"400 to 700 nm": 13, "700 to 1350 nm": 6.3}, "mean_interband_ε2_from_800_to_2500_nm": 15}, "ground_state": {"method": "r²SCAN", "program": "dft", "energy_above_hull_meV_per_atom": 53, "magnetic_order": "none"}, "notes_on_the_results": {"notes": ["The free electrons' plasma energy is 4.23 eV (5.1 across c and 1.2 along c). The plasmon is given for light polarised across c, where the crystal conducts best. That polarisation's ε₁ first rises through zero at 1.39 eV, but with an ε₂ of 13 that is too damped to count as a plasmon. The lowest zero that is sharp, or has little loss, is the plasmon at 15.31 eV.", "Up to 8 eV, the mean ε₂ of the transitions between bands has local peaks of 22 at 2.0 eV and 9.2 at 5.8 eV. For light polarised across c, the ε₂ of the transitions between bands is already over 1 at 0.3 eV, the lowest energy that is looked at, so no onset is given. A clear window, in which it stays under 1 just above the plasmon, is looked for only where the plasmon lies under 5 eV.", "At 633 nm, depending on the polarisation, it reflects 49% across c and 54% along c, a contrast of 5 points.", "Between 0.5 and 5 eV, a small sphere of it in water absorbs with its most prominent peak at 1.40 eV, where its cross-section for each volume is 7.9 μm² per μm³ and ε is 0.27 + 13i for the polarisation that absorbs most. By 5 eV that cross-section has risen further, to 61. The sphere's plasmon needs ε₁ near −3.5 and a small ε₂.", "From 0.38 eV to 0.92 eV the crystal is hyperbolic: ε₁ is negative for one polarisation and positive for another, and in both larger in size than ε₂. The loss matters least at 0.56 eV, where ε is −78 + 36i across c and 22 + 8.5i along c. Its lower end is set by the positive ε₁, and just beyond it ε is 12 + 12i along c. Its upper end is set by the negative ε₁, and just beyond it ε is −16 + 17i across c.", "The remaining notes are on the crystal's structure and ground state.", "The crystal lies 53 meV per atom above another structure of this formula, one built by analogy with a form of ThCu₂As₂, in space group Pnma."]}, "run_times": {"this_property": ["r²SCAN single point with independent-particle optics (10 atoms, 294 k-points, 147-point k-mesh for the optics, 159 bands, k·p interpolation between the k-points): 2.6 min on 4 vCPUs (Intel Xeon)."]}}